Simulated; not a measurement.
{"fragment": "Co(tmeda)", "formula": "CoC6H16N2", "covered_by": "AlCl*, 5 in the cell, or 5.5 a nm²", "abbreviations": {"tmeda": "tetramethylethylenediamine, C6H16N2"}, "face": "CoAl(110)", "about": "Part of a network of reactions for the thermal atomic layer deposition of CoAl on itself. The slab was cut from the crystal at rev-vdW-DF2's lattice (a = 2.839 Å), and is 6.2 Å thick, with its lowest 50% of atoms held and Al and Co outermost. It's the face that NiAl and RhAl have lowest in rev-vdW-DF2, and its surface energy is 5% above that of CoAl's own lowest, (210), at the middle of the film's range of chemical potentials. In rev-vdW-DF2's tests of this slab with Cl, CO and an adatom, a finer k-mesh than the energies' moved an energy of adsorption by up to 0.02 eV (0.8%), a wider cell (where the site was the same) by 0.006 eV (0.3%), and more held layers by 0.04 eV (1.9%), where the percentages are of those energies' mean size. The clean slab has no moment in rev-vdW-DF2, but r²SCAN+rVV10 has a magnetic state that is 41 meV an atom lower, which isn't used.", "method": "Plane-wave PAW DFT in our DFT code. rev-vdW-DF2 made the structures and vibrations, from starts that learned potentials proposed, and r²SCAN+rVV10, optB88-vdW and RPBE are single points on those structures. optB88-vdW is close kin to rev-vdW-DF2, so their agreement shows little. RPBE has no dispersion, so it binds large fragments too weakly, to the slab and to each other. A star marks what is adsorbed. Energies are electronic, with no zero-point energy unless they say so. PET-MAD ran with D3 dispersion. The slab is Al32Co32, with its lowest 32 atoms held, in a cell of 0.91 nm² by 27.5 Å, with a dipole correction. Its k-mesh is 2×2 shifted for structures and 3×3 shifted for energies, which are extrapolated from a Gaussian smearing of 0.2 eV. Each energy had a search for lower electronic states. rev-vdW-DF2's also tested for a magnet, and the other methods have spin only where it found one. In a bond or a structure the slab's atoms are marked (s) and the layer's (l), and z is from the slab's highest atom under the layer alone. Atoms count as bonded within 1.22 times the sum of their covalent radii plus 0.1 Å, and hollows of different stacking aren't told apart. Wavenumbers are with the slab held still, so by the reduced mass the stretch of a bond to one of its atoms is too low, by up to about half where that atom is much the lighter. The layer is held still too, so the stretch of a heavy atom's bond to one of its light atoms can be several times too low. The layer's copies are spectators, and whatever the equation names is added to them. Every structure has that same count, which stay whole on the slab but are arranged anew, and its energy is taken against the layer alone, as its own search arranged it, which needn't be the lowest way. What is added can squeeze the spectators into the rest of a small cell, which can cost more than on a wide face at this coverage. Only a metal atom that is added, bare or in a complex, may bond to spectators, and not if one of its ligands is their like. Any other bond to one counts as another species, and so as another step. Whether such a layer would form, or last at a process's temperature, isn't tested here.", "the_layer_alone_in_rev-vdW-DF2": {"copies_by_their_bonds": {"Al to 2 Al and 2 Co": 5}, "contacts_of_bonding_length_between_copies": {"Al–Cl": 4, "Al–Al": 3}}, "known_errors": ["Against 9 binding energies of H, O and small molecules on Ru, Rh and Ir, derived from measurements, the mean absolute error was 0.33 eV (29% of the mean size) in rev-vdW-DF2, 0.49 (43%) in r²SCAN+rVV10, 0.33 (29%) in optB88-vdW and 0.29 (25%) in RPBE. In rev-vdW-DF2, all of them were too strong. RPBE's error is mostly that of NH₃ and two alkanes, which it binds too weakly or not at all. In rev-vdW-DF2, 7 differences between them of over 0.2 eV (0.61 on average) were 25% off, and 100% had the right sign. So rev-vdW-DF2 missed our pass mark (0.2 eV and 25%, with differences under 50% off and 85% right in sign). Trends between faces are barely tested. No measured case had a halogen, a precursor or a large ligand, or was on Mo or a compound.", "In all 26 whole reactions that were checked against tabulated enthalpies (of metal halides, carbonyls and RuO₄), all four methods put the way from the gaseous precursor to the film too far uphill, by a mean 1.6 to 1.9 eV a molecule (47% to 57% of the mean size). Their spread doesn't show this error, and how it's shared among the steps is unknown.", "That check is of clean faces. Among spectators only two values were checked, water's binding among O on Ru and CO's barrier to burning among O on Rh (with 0.44 of a layer, against the measured 0.5), and the mean absolute error was 0.18 eV (20% of the mean size) in rev-vdW-DF2, 0.33 (37%) in r²SCAN+rVV10, 0.18 (21%) in optB88-vdW and 0.27 (30%) in RPBE. These are too few for a pass.", "A lower arrangement may exist. A fragment that is no step's reactant has seldom had such a start.", "Of 161 random states and tops on covered faces, a search twice as long from another seed found one lower by over 0.1 eV for 29 (18%), by 1.12 eV at most, and only a higher one for 25. It found one for 1 of the 2 that had none.", "In 14 random cases with no spin in the narrower cells, VASP's r²SCAN+rVV10 gave the saddles' heights over their two ends within 0.008 eV of this program's on average (1.0% of their mean size), and 0.04 eV at worst."], "search": "The learned potential PET-MAD relaxed 72 starts, and then 48 changes to the lowest. Some were set aside, as a spectator broke up (26 starts); it bonded to a spectator (6 starts); a spectator rose out of contact with the slab (5 starts). Another learned potential relaxed the lowest again. DFT relaxed 5 of the proposed structures.", "reaction": "Co(solid) + 6 CH4(g) + 2 NH3(g) → Co(tmeda)* + 7 H2(g)", "its_energy_eV": {"covered": {"rev-vdW-DF2": 5.22, "optB88-vdW": 4.83, "RPBE": 7.92, "range": "3.09 eV, 52% of their mean size (0.39 eV without RPBE)", "signs": "agree"}, "clean": {"rev-vdW-DF2": 4.49, "optB88-vdW": 4.3, "RPBE": 6.94}}, "rise_from_the_clean_face_eV": {"rev-vdW-DF2": 0.73, "optB88-vdW": 0.54, "RPBE": 0.98, "range": "0.44 eV, 59% of their mean size (0.19 eV without RPBE)", "signs": "agree"}, "in_rev-vdW-DF2": {"bonded": "Co to 2 Al and 1 Co; Co to a spectator's Al", "bonded_on_the_clean_face": "Co to 2 Al and 2 Co", "bonds_to_the_slab_Å": {"Co1–Al(s)": [2.41, 2.42], "Co1–Co(s)": [2.61]}, "own_bonds_Å": {"Co1–N6": 2.04, "C2–N6": 1.49, "N6–C7": 1.49, "N6–C11": 1.49, "C11–C14": 1.52, "C14–N17": 1.46, "N17–C18": 1.46, "N17–C22": 1.46}, "bader_charge_e": -0.56, "bader_charges_e": {"Co1": -0.66, "C2": 0.27, "N6": -0.96, "C7": 0.27, "C11": 0.28, "C14": 0.33, "N17": -0.95, "C18": 0.33, "C22": 0.34}, "work_function_eV": {"the_layer_alone": 4.91, "with_it": 4.34}, "moment_of_the_cell_μB": 1.62, "wavenumbers_cm-1": "40 48 60 82 92 103 126 151 154 164 214 237 256 270 277 297 320 335 345 381 418 446 481 581 759 792 901 928 973 1004 1023 1035 1070 1077 1094 1120 1132 1157 1193 1221 1247 1270 1310 1358 1371 1382 1392 1403 1409 1414 1418 1425 1430 1433 1440 1442 1454 1455 1461 2789 2809 2820 2897 2899 2905 2934 2980 2985 2994 3020 3025 3033 3039 3050 3070", "to_the_nearest_spectators_Å": ["Co1–Al(l) 2.35", "H13–Cl(l) 2.46", "H4–Cl(l) 2.63"], "structure_Å": "Co1 0.00 0.00 1.80; C2 -0.21 -1.55 4.19; H3 0.28 -2.07 5.03; H4 -0.39 -2.29 3.40; H5 -1.16 -1.11 4.52; N6 0.68 -0.49 3.66; C7 2.02 -1.09 3.44; H8 2.71 -0.34 3.03; H9 1.94 -1.93 2.73; H10 2.43 -1.48 4.39; C11 0.86 0.59 4.68; H12 1.30 0.13 5.58; H13 1.61 1.28 4.27; C14 -0.36 1.43 5.05; H15 -0.84 1.81 4.13; H16 0.05 2.33 5.57; N17 -1.39 0.79 5.87; C18 -2.44 1.76 6.16; H19 -3.27 1.26 6.68; H20 -2.82 2.20 5.23; H21 -2.06 2.59 6.80; C22 -0.87 0.24 7.11; H23 -0.18 -0.59 6.93; H24 -0.34 1.00 7.72; H25 -1.71 -0.15 7.71; Al(s) -0.62 -1.40 -0.06; Al(s) 1.07 1.10 -0.05; Co(s) -1.41 0.97 -0.17; Al(l) -2.35 0.01 1.76; Cl(l) 2.84 3.10 3.16; Cl(l) -0.46 -4.89 3.80"}, "notes": ["The solid metal has r²SCAN+rVV10's own change with spin, which is larger than rev-vdW-DF2's. So no energy against it is given in that method where the surface takes rev-vdW-DF2's.", "Co(tmeda)* is bound differently on the clean face (Co to 2 Al and 2 Co), so the two faces' values are of unlike states."], "doubts": ["Some of these results are doubtful; see the notes after them."], "notes_on_the_results": {"doubts": ["Co(tmeda)* has a moment, but r²SCAN+rVV10 would make the whole slab a magnet. So that method ran without spin, and its energy includes rev-vdW-DF2's change with spin, of -0.17 eV.", "In rev-vdW-DF2 1 of 5 starts of Co(tmeda)* didn't stay as they were. The lowest of those bonded to a spectator, or changed or pushed off one, 0.24 eV above the given state.", "Co(tmeda)* on the clean face has a moment, but r²SCAN+rVV10 would make the whole slab a magnet. So that method ran without spin, and its energy includes rev-vdW-DF2's change with spin, of -0.63 eV.", "Co(tmeda)* on the clean face has a moment in RPBE that differs from rev-vdW-DF2's by over 2 μB, so that energy may include the slab's own magnetism."]}, "run_times": ["a search for a fragment's layers with the learned potential PET-MAD (84 atoms): 1,362 s on 16 vCPUs (AMD EPYC).", "anneals by molecular dynamics, and relaxations with a learned potential, and not DFT (74 atoms): 92 s on one shared H100.", "relaxations with a learned potential, and not DFT, 2 runs (74 to 99 atoms): 1 s each on one shared H100.", "rev-vdW-DF2 relaxation of a slab in our DFT code, 10 runs (74 to 99 atoms): 33 to 1,928 s each on 16 vCPUs (AMD EPYC, Intel Xeon).", "rev-vdW-DF2 single point on a slab in our DFT code, with a search for lower electronic states, 5 runs (74 to 99 atoms): 18 to 828 s each on 16 vCPUs (AMD EPYC, Intel Xeon).", "a search for a fragment's poses with the learned potential PET-MAD (89 atoms): 579 s on 16 vCPUs (Intel Xeon).", "a search for a fragment's poses among spectators with the learned potential PET-MAD (99 atoms): 978 s on 16 vCPUs (Intel Xeon).", "r²SCAN+rVV10 single point on a slab in our DFT code, with a search for lower electronic states, 2 runs (74 to 99 atoms): 158 to 221 s each on 16 vCPUs (AMD EPYC, Intel Xeon).", "optB88-vdW single point on a slab in our DFT code, with a search for lower electronic states, 2 runs (74 to 99 atoms): 36 to 671 s each on 16 vCPUs (AMD EPYC).", "RPBE single point on a slab in our DFT code, with a search for lower electronic states, 2 runs (74 to 99 atoms): 78 to 696 s each on 16 vCPUs (Intel Xeon).", "rev-vdW-DF2 force constants of an adsorbate by finite differences in our DFT code, 5 runs (99 atoms): 503 to 1,309 s each on 16 vCPUs (AMD EPYC, Intel Xeon)."]}